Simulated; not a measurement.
{"formula": "MgCd7Te8", "space_group": "F-43m", "property": "point defect", "of": {"defect": "In on Cd's site", "site": ["Cd", "4b", 0.5, 0.5, 0.5]}, "method": {"name": "DD-RSH-CAM supercell at one k-point, with the atoms held where r²SCAN+rVV10 left them after a search in PBEsol, and corrected for its size", "program": "VASP 6.6.1, with our DFT code for the band gap and the permittivities, and pydefect 0.10.1 for the correction", "known_error": "Seventeen donors' levels were 0.19 eV from measured ones on average, but the six deeper than 0.1 eV were 0.4 off and the worst 1.7."}, "notes": ["Only the nearest neighbours are listed, so longer bonds may be left out.", "The remaining notes are on the crystal's structure and ground state.", "The gap in r²SCAN+rVV10 is typically 20 to 30% too narrow, by our tests.", "With spin–orbit coupling a gap in r²SCAN+rVV10 is usually too narrow, so it needn't be nearer the real one than the gap without."], "caution": "Some of these results are doubtful; see the notes after them.", "values": {"host_band_gap_eV": 2.19, "stable_charges": [1, -1], "further_charges_may_be_stable": true, "transition_levels": [{"charges": "+1/-1", "above_valence_band_eV": 2.16, "below_conduction_band_eV": 0.03}]}, "structure": {"cell": {"a": 13.013}, "sites": [["Mg", "4a", 0, 0, 0], ["Cd", "4b", 0.5, 0.5, 0.5], ["Cd", "24g", 0.0007, 0.25, 0.25], ["Te", "16e", 0.1236, 0.1236, 0.1236], ["Te", "16e", 0.625, 0.625, 0.625]], "relaxed_in": "r²SCAN+rVV10", "starting_structure": "an ordered model of a disordered alloy, made by putting other elements into a structure from the Materials Project or the Crystallography Open Database and relaxing it with the learned potential PET-OMat"}, "ground_state": {"method": "r²SCAN+rVV10", "program": "our DFT code", "energy_above_hull_meV_per_atom": 1, "magnetic_order": "none"}, "notes_on_the_results": {"notes": ["Charges from +1 to −1 were calculated, in a supercell of 64 atoms whose images lie 13.0 Å apart. There, at one mean-value k-point, away from Γ, VASP relaxed twelve defect structures with PBEsol, and then, with r²SCAN+rVV10, the best at each charge that the defect held. A relaxation stops, often at its first step in the second functional, once it is predicted to gain under 4 meV more in the first or 8 meV in the second, and that gain is counted. One that runs out of steps may have up to 50 meV left. The size correction (after Kumagai and Oba) uses a static permittivity of 9.9. Of two sites it is on the one that is lowest at a charge of +1, by 0.02 eV in PBEsol. Its other charges were started only there, and on another site its levels may differ.", "VASP then ran DD-RSH-CAM on three of the defect's structures and on the perfect cell, with the atoms held. Those are the states that were stable in r²SCAN or might become so, and the hybrid hasn't tested any other charge. The valence-band top is the perfect cell's highest level, moved by r²SCAN's step from its k-point to the true top, and the gap of 2.2 eV is DD-RSH-CAM's by our DFT code. These values leave out spin–orbit coupling, which narrows the ground state's gap by 0.26 eV. DD-RSH-CAM's share of exact exchange falls from 100% at short range to 14% at long range, which is the inverse of the crystal's electronic permittivity, and is half way between at 0.4 Å.", "As the Fermi level rises through the gap, the defect's charge goes from +1 to −1. (+1/−1) lies 2.16 eV above the valence-band top and 0.03 eV below the conduction-band bottom. It takes more than one electron at once, but there the charge 0 lies 0.01 eV higher by a hydrogen-like estimate, so near that a negative U isn't shown.", "Counting from the valence-band top, the study from r²SCAN+rVV10's energies, in HSE06's gap of 1.8 eV, has (+1/0) shallow, about 0.017 eV from the conduction-band bottom by a hydrogen-like model.", "At a charge of +1, it has 4 Te at 2.80 Å, where Cd had 4 Te at 2.82 Å. At a charge of −1, it has 3 Te at 3.02 Å and 3 Cd at 3.34 Å, where Cd had 4 Te at 2.82 Å, and lies 1.9 Å off the site.", "A charge of 0 came out stable in r²SCAN, and here its energy is only an estimate, so the level that skips it may be false.", "The level (+1/−1) lies so near the conduction-band bottom that the charge −1 may not be stable.", "The remaining notes are on the crystal's structure and ground state.", "The ground state's band edges weren't searched for again with spin–orbit coupling, so its gap with that may be too wide."]}, "run_times": {"this_property": ["Our DFT code, r²SCAN DFPT permittivity and Born charges with their ground state (16 atoms, 4×4×4 k-mesh, 4×4×4 k-mesh for the density and further k-points of its own for the field's response): 8.3 min on 4 vCPUs (Intel Xeon Platinum 8375C).", "Our DFT code, RPA@r²SCAN dielectric matrix at one q-point with its ground state (16 atoms, 1 k-point, 2,298 empty bands, 100 eV screening cutoff): 56 s on 16 vCPUs (AMD EPYC).", "Our DFT code, DD-RSH-CAM single point (16 atoms, 3×3×3 k-mesh): 72 s on 16 vCPUs (AMD EPYC).", "Our DFT code, r²SCAN single point, 2 runs (16 atoms): 9 s (16 k-points) and 15 s (4×4×4 k-mesh) on 4 vCPUs (AMD EPYC).", "Our DFT code, r²SCAN single point with band energies, 3 runs (16 atoms): from 10 s (16 k-points, bands at 2 k-points) to 31 s (16 k-points, bands at 22 k-points) on 4 vCPUs, summing to 62 s.", "Our DFT code, HSE06 single point (16 atoms, 3×3×3 k-mesh): 90 s on 16 vCPUs (AMD EPYC).", "Our DFT code, r²SCAN DFPT Γ-point phonons, permittivity and Born charges with their ground state (16 atoms, 4×4×4 k-mesh, 4×4×4 k-mesh for the density and further k-points of its own for the field's response): 2.1 min on 16 vCPUs (AMD EPYC).", "pydefect, finite-size charge corrections, 13 runs: 2 to 3 s each on 4 vCPUs (AMD EPYC), summing to 31 s.", "Its runs, timed or not, include those on the perfect crystal, and the semilocal search for the defect's structures."]}}